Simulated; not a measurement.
{"formula": "Mg3ZnO4", "space_group": "Pmmm", "property": "orbital make-up of the electronic states", "method": {"name": "r²SCAN, with Löwdin's projections of the states", "program": "our DFT code", "known_error": "In our tests on 61 crystals, our DFT code and VASP agreed within 0.05 eV on a centre and 1 point on a share nine times in ten, but another choice of orbitals often changes a share by 10 to 60% of itself, and typically moves a centre by 0.1 eV, or by 0.3 for an early metal's d and 0.7 for a metal's p."}, "notes": ["Our DFT code projects the states on free atoms' orbitals, made orthogonal by Löwdin's method, and our own script averages over energy, so counts and shares are approximate.", "A shell's centre is the mean energy of the middle 80% of its filled states, over all its element's atoms, and its marks are the means around their 10% and 90% points. Its count includes its share of the bonds, so a formally empty shell has one too.", "What a shell has below the lowest energy that is counted, as in the 2s bands of N, O and F, is left out, so its count can be short.", "In our tests against measurement (in arXiv:1505.05245 and arXiv:2007.11150), r²SCAN put the d states of Zn and Cd 1.6 to 3.2 eV too high.", "Energies are from the valence-band top, and states are counted down to −12 eV, or −17 for Zn 3d. A shell may have gaps between its marks, so its centre is a mean and needn't be a level. Weight in a distant band can pull a mark far out, and the centre too.", "The shares of the highest filled and the lowest empty state are means over any states that are degenerate with them. Those within 0.3 eV can differ, since a flatter band nearby can outweigh that state.", "The remaining notes are on the crystal's structure and ground state.", "The gap in r²SCAN is typically 20 to 30% too narrow, by our tests."], "caution": "Some of these results are doubtful; see the notes after them.", "values": {"filled_shells": {"Zn 3d": {"electrons_per_atom": 9.9, "centre_eV": -4.63, "lower_mark_eV": -5.5, "upper_mark_eV": -2.4}, "O 2p": {"electrons_per_atom": 5.5, "centre_eV": -2.6, "lower_mark_eV": -5.1, "upper_mark_eV": -0.9}}, "shares_within_0.3_eV_of_the_valence_band_top_percent": {"O 2p": 77, "Zn 3d": 20, "the rest": 3}, "shares_within_0.3_eV_of_the_conduction_band_bottom_percent": {"O 2p": 7, "the rest": 93}, "shares_of_the_highest_filled_state_percent": {"O 2p": 78, "Zn 3d": 20, "the rest": 2}, "shares_of_the_lowest_empty_state_percent": {"O 2p": 3, "the rest": 96}}, "structure": {"cell": {"a": 2.988, "b": 4.219, "c": 5.968}, "sites": [["Mg", "1a", 0, 0, 0], ["Mg", "2t", 0.5, 0.5, 0.2501], ["Zn", "1c", 0, 0, 0.5], ["O", "1e", 0, 0.5, 0], ["O", "1g", 0, 0.5, 0.5], ["O", "2s", 0.5, 0, 0.2447]], "relaxed_in": "r²SCAN", "starting_structure": "a calculated one from the Alexandria database"}, "ground_state": {"method": "r²SCAN", "program": "our DFT code", "energy_above_hull_meV_per_atom": 23, "magnetic_order": "none"}, "notes_on_the_results": {"notes": ["The rest of the states lies in shells that aren't named, such as most elements' outer s, or in no orbital, as between the atoms. At the conduction-band bottom it is so large that the named shells are a poor description. Most metals' empty p shells aren't projected on, so their neighbours' counts and shares take in part of that weight."]}, "run_times": {"this_property": ["Our DFT code, r²SCAN single point with density of states (8 atoms, 270 k-points, 2,470-point k-mesh for the density of states): 5 s on 16 vCPUs (AMD EPYC)."]}}